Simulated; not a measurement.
{"formula": "BaRh2F12", "space_group": "P-1", "property": "Bader charges", "method": {"name": "r²SCAN+rVV10, with Bader's analysis of the density", "program": "our DFT code", "known_error": "In our tests on over 100 crystals, our DFT code's and VASP's mean charges of an element differed by 0.01 e in the median, and by about 0.3 e at most, in perchlorates, where our DFT code's match a calculation with all the electrons."}, "notes": ["Sites are numbered by element in the order of the structure's list, and are given only where an element's atoms differ by 0.05 e or more.", "A Bader charge is not an oxidation state: in a salt it's usually smaller, and in an alloy it also counts how the atoms share the space.", "Our own script averages the atoms' charges, and gives any maximum of the density on a bond between two like atoms of a non-metal or metalloid to those atoms.", "The remaining notes are on the crystal's structure and ground state.", "Without a U, the gap in r²SCAN+rVV10 of a compound with moments on an open d shell can be several times too narrow.", "r²SCAN+rVV10 can choose the wrong magnetic order, or give one to a crystal that really has none."], "caution": "The crystal's structure or ground state is in some doubt; see the notes after the results.", "structure": {"cell": {"a": 4.837, "b": 4.894, "c": 8.733, "alpha": 92.15, "beta": 101.95, "gamma": 97.28}, "sites": [["Ba", "1a", 0, 0, 0], ["Rh", "2i", 0.3125, 0.3946, 0.7238], ["F", "2i", 0.0444, 0.8254, 0.3061], ["F", "2i", 0.1541, 0.6783, 0.6216], ["F", "2i", 0.2242, 0.5344, 0.9108], ["F", "2i", 0.3326, 0.3762, 0.225], ["F", "2i", 0.3949, 0.2375, 0.5521], ["F", "2i", 0.4629, 0.1116, 0.8507]], "relaxed_in": "r²SCAN+rVV10", "starting_structure": "a calculated one from the Open Quantum Materials Database"}, "values": {"mean_charges_e": {"Ba": 1.79, "Rh": 2.27, "F": -0.53}, "charges_of_unlike_sites_e": {"F1": -0.53, "F2": -0.45, "F3": -0.61, "F4": -0.56, "F5": -0.39, "F6": -0.62}, "mean_basin_volumes_Å3": {"Ba": 22.5, "Rh": 9.5, "F": 13.2}}, "ground_state": {"method": "r²SCAN+rVV10", "program": "our DFT code", "energy_above_hull_meV_per_atom": 0, "magnetic_order": "antiferromagnetic", "kind_of_order_is_decided_in_this_method": false}, "notes_on_the_results": {"notes": ["The remaining notes are on the crystal's structure and ground state.", "The crystal's relaxation began in space group P1 with 15 atoms in the primitive cell, and ended within 0.03 Å of the higher symmetry of space group P-1.", "The magnetic order is undecided, since the lowest states are too close to rank with confidence.", "The ground state leaves out spin–orbit coupling, which is strong on Rh, and can change or remove the moments, and with them the order and any gap."]}, "run_times": {"this_property": ["Our DFT code, r²SCAN+rVV10 single point with Bader charges (30 atoms, 96 k-points, spin-polarised): 2.7 min on 16 vCPUs (AMD EPYC)."]}}